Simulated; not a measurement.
{"formula": "Mo4Cr2Al3C3", "space_group": "C2/c", "property": "relaxed structure and formation energy", "method": {"name": "r²SCAN", "program": "dft", "known_error": "On magnetic metals in our tests, it missed measured formation enthalpies by 0.08 eV per atom and volumes by 2% on average. Its competing phases and elements may have used any of our builds. Put on one zero, their energies agreed within 0.13 meV per atom in nine of ten, but about one magnetic run in fifty ended in another state."}, "notes": ["A learned potential took the relaxation's first steps, and DFT finished it. No distortion of lower symmetry was looked for, except any that an order of spins or orbitals brings, so the crystal may be unstable against one.", "The hull is built from a list of measured and predicted phases of these elements, in the same method. Most of those were relaxed by a learned potential and then loosely by DFT, which in a few left the potential's cell as it was.", "In our tests the cohesive energies of 22 transition metals missed by 0.4 eV per atom on average, and a compound carries its elements' errors in proportion.", "The states at the Fermi level are averaged over about 0.1 eV.", "A label such as Mo1 counts that element's sites, in the structure's order.", "The formation energy is relative to bcc Mo, antiferromagnetic bcc Cr, fcc Al and graphite.", "Our list of phases has no other structure of this formula, so none was compared.", "r²SCAN puts the magnetic metals Cr, Fe and Co too low in energy beside many of their compounds, so one that has been made can seem unstable, most of all where that element is among its competing phases. In our tests, the formation energies of CoSb, Co₂P, Zr₂Co, HfCo₂, FeGe, FeSi and Cr₃Si lay about 0.1 to 0.2 eV per atom above measured ones, but those of Pt's alloys with Cr or Fe (CrPt₃, FePt, FePt₃ and Fe₃Pt) lay about as far below.", "r²SCAN can give a metal moments that are too large, or that the real one lacks, and can choose the wrong order."], "values": {"formation_energy_eV_per_atom": -0.152, "energy_above_hull_meV_per_atom": 58, "cohesive_energy_eV_per_atom": 5.41, "band_gap_eV": 0.0, "states_at_fermi_level_per_eV_per_atom": 0.42, "unenhanced_sommerfeld_coefficient_mJ_per_K2_per_mol_of_atoms": 1.0, "density_g_per_cm3": 6.56, "volume_Å3_per_atom": 12.75, "magnetic_order": "ferromagnetic", "kind_of_order_is_decided_in_this_method": true, "net_moment_μB_per_formula_unit": 3.87, "dimensions_of_bonding": 3, "is_polar": false, "nearest_neighbours_Å": {"Cr–C": 2.05, "Mo–C": 2.08, "Cr–Al": 2.73}, "neighbours": {"Mo1 and Mo2": "3 C at 2.08 to 2.11 Å, 3 Al at 2.77 to 2.78 Å, 5 Mo at 2.91 to 2.98 Å and 4 Cr at 2.92 to 2.98 Å", "Cr": "3 C (2 at 2.05 and 1 at 2.08 Å), 3 Al at 2.73 Å, 8 Mo (2 at 2.92, 4 at 2.96 and 2 at 2.98 Å) and 1 Cr at 2.94 Å", "Al1 and Al2": "2 Cr at 2.73 Å, 4 Mo at 2.77 to 2.78 Å and 6 Al at 2.90 to 3.01 Å [anticuboctahedron]", "C1": "2 Cr at 2.08 Å and 4 Mo at 2.08 Å [CCr₂Mo₄ octahedron]", "C2": "2 Cr at 2.05 Å and 4 Mo (2 at 2.08 and 2 at 2.11 Å) [CCr₂Mo₄ octahedron]"}, "lowest_mixture_of_other_formulas": [{"formula": "MoC", "space_group": "P-6m2", "share_of_atoms": 0.5, "formation_energy_eV_per_atom": -0.159, "structure_is_from": "the Materials Project"}, {"formula": "Mo3Al8", "space_group": "C2/m", "share_of_atoms": 0.284, "formation_energy_eV_per_atom": -0.372, "structure_is_from": "the Materials Project"}, {"formula": "Cr4Al", "space_group": "I4/m", "share_of_atoms": 0.208, "formation_energy_eV_per_atom": -0.113, "structure_is_from": "Alexandria"}, {"formula": "Mo3Al", "space_group": "Pm-3n", "share_of_atoms": 0.008, "formation_energy_eV_per_atom": -0.257, "structure_is_from": "the Materials Project"}], "energy_above_that_mixture_meV_per_atom": 58}, "structure": {"cell": {"a": 8.912, "b": 5.138, "c": 13.697, "beta": 102.64}, "sites": [["Mo", "8f", 0.1128, 0.0827, 0.0881], ["Mo", "8f", 0.2198, 0.0844, 0.4118], ["Cr", "8f", 0.0546, 0.4158, 0.9113], ["Al", "4e", 0, 0.9099, 0.25], ["Al", "8f", 0.1626, 0.4215, 0.25], ["C", "4c", 0.25, 0.25, 0], ["C", "8f", 0.0805, 0.2587, 0.5001]], "relaxed_in": "r²SCAN", "before_relaxation": {"source": "a calculated one from the Open Quantum Materials Database", "space_group": "C2/c", "cell": {"a": 8.97, "b": 5.178, "c": 13.392, "beta": 102.86}, "sites": [["Mo", "8f", 0.1135, 0.081, 0.091], ["Mo", "8f", 0.2184, 0.0845, 0.4089], ["Cr", "8f", 0.0577, 0.4151, 0.9187], ["Al", "4e", 0, 0.8909, 0.25], ["Al", "8f", 0.1541, 0.429, 0.2495], ["C", "4c", 0.25, 0.25, 0], ["C", "8f", 0.0797, 0.2612, 0.5]]}}, "notes_on_the_results": {"notes": ["Through its 3 C, each Mo shares edges with 2 Mo and 1 Cr, and corners with 5 Mo (Mo–C–Mo 90 to 180°) and 4 Cr. Through its 3 C, Cr shares edges with 2 Mo and 1 Cr, and corners with 8 Mo and 1 Cr (Cr–C–Cr 180°). That count leaves out Al."]}, "run_times": {"relaxation_and_ground_state": ["The learned potential PET-OMat, first guess at the structure, which DFT may not use (24 atoms): 11 s on 4 vCPUs (AMD EPYC).", "r²SCAN single point (24 atoms, 36 k-points, spin-polarised): 49 s on 4 vCPUs (Intel Xeon).", "r²SCAN single point, 19 runs: from 19 s (24 atoms, 192 k-points, light settings) to 3.5 min (48 atoms, 150 k-points, spin-polarised) on 16 vCPUs (Intel Xeon), summing to 24 min.", "r²SCAN relaxation, 3 runs (7 steps): from 46 s (24 atoms, 144 k-points) to 3.1 min (48 atoms, 72 k-points, spin-polarised) on 16 vCPUs (Intel Xeon), summing to 5.4 min.", "r²SCAN single point with band energies (24 atoms, 300 k-points, bands at 234 k-points, spin-polarised): 95 s on 16 vCPUs (Intel Xeon).", "Together these used 8.2 vCPU-hours."]}}